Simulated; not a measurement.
{"formula": "SrYPt4Si4", "space_group": "P4mm", "property": "phonon-limited electrical resistivity", "method": {"name": "An attempt at harmonic phonons and their coupling to the electrons by linear response in PBEsol, with spin–orbit coupling, and then at the Boltzmann equation, whose result our own script scales to the converged plasma energy", "program": "dft"}, "notes": ["The second relaxation has no spin–orbit coupling.", "It's in PBEsol since we don't run r²SCAN's linear response with spin–orbit coupling."], "caution": "Some of these results are doubtful; see the notes after them.", "values": {"resistivity_300K_microohm_cm": null}, "structure": {"cell": {"a": 4.23, "c": 9.909}, "sites": [["Sr", "1a", 0, 0, 0], ["Y", "1b", 0.5, 0.5, 0.4893], ["Pt", "1a", 0, 0, 0.3745], ["Pt", "1b", 0.5, 0.5, 0.1283], ["Pt", "2c", 0.5, 0, 0.7404], ["Si", "1a", 0, 0, 0.6147], ["Si", "1b", 0.5, 0.5, 0.8731], ["Si", "2c", 0.5, 0, 0.2514]], "relaxed_in": "r²SCAN", "starting_structure": "a calculated one, made by putting other elements into a structure from the Materials Project or the Crystallography Open Database and relaxing it with the learned potential PET-OMat"}, "ground_state": {"method": "r²SCAN", "program": "dft", "energy_above_hull_meV_per_atom": 15, "magnetic_order": "none"}, "notes_on_the_results": {"notes": ["No value is given. Its phonons are real at the calculated wavevectors but come out imaginary between them, as they do in a crystal that is nearly unstable, or on a mesh that is too coarse. One such is 3.1i meV, which may be a real instability or the interpolation's fault. There were 2 runs, in which the phonons' mesh, the k-points and the Fermi surface's mesh stood for supercells of the following widths. At 12, 36 and 95 Å, some phonons came out imaginary between the calculated wavevectors, and λ was 0.68. At 15, 31 and 93 Å, some phonons came out imaginary between the calculated wavevectors. No larger mesh was tried, by our limits on a calculation's memory and time. The last run that gave numbers is the one at 12, 36 and 95 Å.", "The run's numbers follow all the same. They may be far off.", "The DFT code relaxed the crystal again in PBEsol, where its volume is 1.7% smaller. Linear response gave its harmonic phonons and their coupling to the electrons, with spin–orbit coupling, on a mesh that stands for a supercell 12 Å wide. The electrons' smearing of 0.4 eV, with which the phonons were calculated, can hide a weak charge-density wave. For the sums over the Fermi surface, the phonons and their coupling were interpolated onto a much denser mesh.", "By the Boltzmann equation, phonons give a perfect crystal 44.7 μΩ cm at 300 K, as the inverse of its mean conductivity. It is 31.9 in the plane of a and b, and 226 along c.", "Carriers, in PBEsol: a plasma energy of 4.17 eV, 0.43 states per eV per atom at the Fermi level, and a root mean square speed of 0.52 × 10⁶ m/s. The plasma energy is a root mean square over directions. It is 4.97 in the plane of a and b, and 1.68 along c.", "Scattering: λ = 0.68, and λ_tr = 0.75 with each collision counted by how much it turns the current. Half of λ_tr comes from phonons under 8.6 meV. The lifetime, by Drude's formula, is 6.30 fs.", "In μΩ cm, the resistivity is 1207 λ_tr over the square of the plasma energy in eV, times 0.97 for how fully 300 K excites the phonons, and times 0.89 for the rest: the current favours the states that scatter least, and the bands change within kT of the Fermi level. With only the temperature and the phonons' excitation changed, as in Ziman's formula, it rises by 0.355% per K at 300 K, and falls to 8.80 μΩ cm at 77 K, where that formula errs high. Half of the resistivity at 77 K comes from phonons under 7.6 meV.", "The mean free path, weighted by the current, is 3.93 nm. A square wire 8 nm wide along a, the best of three directions at right angles, would have 42.1 μΩ cm, if its walls scatter every electron diffusely. Wires in other directions may differ: in our two tests on cubic metals, they gave up to 7% more in NiAl, and about twice as much in ReO₃.", "By Drude's formula, the resistivity is scaled from the plasma energy on the Fermi surface's mesh to the converged one. The mean free path isn't scaled, and its change with the mesh isn't given. With an eighth of the points on the mesh for the Fermi surface, the resistivity comes out 2% higher, and changes by up to 2% along single directions, and the wire's differs by 1%. The full mesh's density of states is within 3% of the converged one. These numbers are from the run at 12, 36 and 95 Å. At q = (0, 0, 0.5), q = (0.5, 0, 0.5) and q = (0.5, 0.5, 0.5) in the reciprocal axes of the cell that is given, where a distortion would double the primitive cell, the phonons are merely interpolated, so an instability there could be missed. The usual correction of the interpolated phonons, from a finer mesh of k-points, couldn't be had, so they are interpolated plainly, which can put λ a fifth or more off."], "on_the_method": {"known_error": "In our tests on 16 heavy metals it gave 0.6 to 1.3 times the measured resistivities, and typically 0.85 times. Those runs had passed the checks that this one failed."}}, "run_times": {"this_property": ["PBEsol single point, 2 runs (10 atoms): 11 s (64 k-points) and 20 s (486 k-points) on 4 vCPUs (Intel Xeon).", "PBEsol relaxation (10 atoms, 256 k-points, 5 steps): 41 s on 4 vCPUs (Intel Xeon).", "PBEsol+SOC DFPT electron–phonon coupling with its ground state, Boltzmann resistivity and Eliashberg equations (10 atoms, 216 k-points, 8-point q-mesh, 4,096-point fine k- and q-mesh): 1.9 h on 60 vCPUs (Intel Xeon).", "PBEsol+SOC DFPT electron–phonon coupling with its ground state, Boltzmann resistivity and Eliashberg equations, completed despite an imaginary phonon (10 atoms, 128 k-points, 16-point q-mesh, 3,456-point fine k- and q-mesh): 69 min on 60 vCPUs (Intel Xeon).", "Together these used 181 vCPU-hours."]}}